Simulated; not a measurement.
{"formula": "Li2CaSnS4", "space_group": "I-42m", "property": "relaxed structure and formation energy", "method": {"name": "r²SCAN", "program": "dft", "known_error": "On compounds other than oxides and halides in our tests, it missed measured formation enthalpies by 0.06 eV per atom and volumes by 1.6% on average. Its competing phases and elements may have used any of our builds. Put on one zero, their energies agreed within 0.13 meV per atom in nine of ten, but about one magnetic run in fifty ended in another state."}, "notes": ["The values with spin–orbit coupling rest on a further run, with no atom moved. All the others leave it out.", "The hull is built from a list of measured and predicted phases of these elements, in the same method. Most of those were relaxed by a learned potential and then loosely by DFT, which in a few left the potential's cell as it was.", "The formation energy is relative to bcc Li, fcc Ca, grey Sn and orthorhombic S₈.", "Our list of phases has no other structure of this formula, so none was compared.", "The gap in r²SCAN is typically 20 to 30% too narrow, by our tests."], "structure": {"cell": {"a": 6.497, "c": 8.165}, "sites": [["Li", "4d", 0, 0.5, 0.25], ["Ca", "2a", 0, 0, 0], ["Sn", "2b", 0, 0, 0.5], ["S", "8i", 0.2177, 0.2177, 0.3389]], "relaxed_in": "r²SCAN", "before_relaxation": {"source": "a guess, made by putting other elements into a structure that a learned potential had relaxed, and scaling its cell", "space_group": "I-42m", "cell": {"a": 6.566, "c": 7.796}, "sites": [["Li", "4d", 0, 0.5, 0.25], ["Ca", "2a", 0, 0, 0], ["Sn", "2b", 0, 0, 0.5], ["S", "8i", 0.2002, 0.2002, 0.3353]]}}, "values": {"formation_energy_eV_per_atom": -1.364, "energy_above_hull_meV_per_atom": 40, "cohesive_energy_eV_per_atom": 3.9, "band_gap_eV": 2.96, "gap_is_direct": false, "least_direct_gap_eV": 2.97, "density_g_per_cm3": 2.9, "volume_Å3_per_atom": 21.54, "magnetic_order": "none", "formation_energy_with_spin_orbit_eV_per_atom": -1.363, "band_gap_with_spin_orbit_eV": 2.96, "least_direct_gap_with_spin_orbit_eV": 2.98, "dimensions_of_bonding": 3, "is_polar": false, "nearest_neighbours_Å": {"Sn–S": 2.39, "Li–S": 2.43, "Ca–S": 2.91}, "neighbours": {"Li": "4 S at 2.43 Å [LiS₄, with angles of 95 and 145°]", "Ca": "8 S (4 at 2.91 and 4 at 3.41 Å) [distorted CaS₈ triangular dodecahedron]", "Sn": "4 S at 2.39 Å [SnS₄ tetrahedron]", "S": "1 Sn at 2.39 Å, 2 Li at 2.43 Å and 2 Ca at 2.91 and 3.41 Å"}, "shortest_distances_of_other_pairs_Å": {"Li–Ca": 3.84, "Li–Sn": 3.84}, "lowest_mixture_of_other_formulas": [{"formula": "Li2SnS3", "space_group": "Cc", "share_of_atoms": 0.75, "formation_energy_eV_per_atom": -1.052, "structure_is_by_analogy": true}, {"formula": "CaS", "space_group": "Fm-3m", "share_of_atoms": 0.25, "formation_energy_eV_per_atom": -2.461, "structure_is_from": "the Materials Project"}], "energy_above_that_mixture_meV_per_atom": 40}, "notes_on_the_results": {"notes": ["DFT reaches this structure both by itself and after a learned potential has taken the relaxation's first steps. No distortion of lower symmetry was looked for, except any that an order of spins or orbitals brings, so the crystal may be unstable against one.", "Through its 4 S, Li shares edges with 4 Ca, and corners with 4 Li (Li–S–Li 142°) and 4 Sn. Through its 8 S, Ca shares edges with 8 Li and 2 Sn, and corners with 8 Ca and 4 Sn. Through its 4 S, Sn shares edges with 2 Ca, and corners with 8 Li and 4 Ca.", "The Li₂SnS₃ in the mixture lies 8 meV per atom below a measured form, which is in space group C2/c (COD 4002128).", "No moments survive from a start with parallel spins.", "The band gap is indirect, from the zone-boundary point k = (0, 0, 1) to Γ. The least direct gap lies at the zone-boundary point k = (0, 0, 1). Here k is in the reciprocal axes of the conventional cell."]}, "run_times": {"relaxation_and_ground_state": ["The learned potential PET-MAD, first guess at the structure, which DFT may not use (8 atoms): 12 s on 4 vCPUs (AMD EPYC).", "r²SCAN single point, 4 runs (8 atoms): from 4 s (45 k-points) to 12 s (75 k-points, spin-polarised) on 4 vCPUs (Intel Xeon), summing to 37 s.", "r²SCAN relaxation, 2 runs (8 atoms, 7 steps): 12 s (45 k-points) and 17 s (75 k-points) on 4 vCPUs (Intel Xeon).", "r²SCAN single point with band energies, 2 runs (8 atoms, 75 k-points): 8 s (bands at 13 k-points) and 12 s (bands at 59 k-points) on 4 vCPUs (Intel Xeon).", "r²SCAN+SOC single point with band energies (8 atoms, 45 k-points, bands at 8 k-points): 12 s on 4 vCPUs (Intel Xeon).", "Together these used 7.3 vCPU-minutes."]}}